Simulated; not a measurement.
{"formula": "TiPd3Al", "space_group": "Cmcm", "property": "optical response and colour of a metal", "method": {"name": "r²SCAN", "program": "dft", "known_error": "In our tests on 21 metals, its reflectance near 633 nm missed the measured one by 4 percentage points in the median, but by 19 to 28 in copper, TiN and AuAl₂, and in an earlier test by 38 in VN."}, "notes": ["The spectrum is that of independent particles, without local fields or spin–orbit coupling. The free electrons' damping isn't calculated, but taken as 0.1 eV. The transitions between bands are smeared by 0.1 eV, and their lifetimes, which would smooth peaks and dips, are left out.", "A reflectance is a flat surface's at normal incidence, and the colour is that of its mirror reflection in daylight. They and ε are means over polarisations. The film is free-standing and has that mean ε, and the sunlight is AM1.5G. The sphere is far smaller than the wavelength, and a value for a range is a mean over photon energy. The dip is the lowest clear local minimum from 390 to 750 nm, and its place is only rough.", "The lowest plasmon is taken as the first energy at which ε₁ rises through zero with an ε₂ under 2, or under 5 if that zero is sharp. The strongest peak of energy loss can lie far higher. Over 8 eV ε₁ often grazes zero, so the plasmon can be many eV wide, and another zero could have counted. Its energy hasn't been tested against measurement."], "values": {"unscreened_plasma_energy_of_free_electrons_eV": 4.15, "least_unscreened_plasma_energy_over_polarisations_eV": 1.95, "polarisation_of_plasmon_and_onset": "along c", "lowest_plasmon_eV": 12.77, "interband_onset_eV": null, "reflectance_percent": {"450 nm": 46, "550 nm": 47, "633 nm": 52, "650 nm": 52}, "permittivity_at_633_nm": {"ε1": 0.2, "ε2": 20}, "dip_in_reflectance": {"wavelength_nm": 460, "reflectance_percent": 46}, "interband_ε2": {"0.5 eV": 63, "0.75 eV": 39, "1 eV": 25, "1.25 eV": 19, "1.5 eV": 20, "2 eV": 18, "3 eV": 16, "5 eV": 7.6}, "colour_CIELAB": {"L*": 75, "a*": 3, "b*": 1, "C*": 3}, "sunlight_absorbed_by_an_opaque_piece_percent": 44, "daylight_through_a_10_nm_film_percent": 27, "width_of_hyperbolic_range_eV": 0.15, "absorption_of_a_small_sphere_in_water_um2_per_um3": {"400 to 700 nm": 14, "700 to 1350 nm": 6.2}, "mean_interband_ε2_from_800_to_2500_nm": 31}, "structure": {"cell": {"a": 4.479, "b": 14.829, "c": 4.47}, "sites": [["Ti", "4c", 0, 0.1447, 0.25], ["Pd", "4c", 0, 0.5588, 0.25], ["Pd", "4c", 0, 0.7497, 0.25], ["Pd", "4c", 0, 0.9424, 0.25], ["Al", "4c", 0, 0.3555, 0.25]], "relaxed_in": "r²SCAN", "starting_structure": "a calculated one from the Alexandria database"}, "ground_state": {"method": "r²SCAN", "program": "dft", "energy_above_hull_meV_per_atom": 0, "magnetic_order": "none"}, "notes_on_the_results": {"notes": ["The free electrons' plasma energy is 4.15 eV (4.8 along a, 2.0 along b and 5.0 along c). The plasmon is given for light polarised along c, where the crystal conducts best. That polarisation's ε₁ first rises through zero at 1.62 eV, but with an ε₂ of 15 that is too damped to count as a plasmon. The lowest zero that is sharp, or has little loss, is the plasmon at 12.77 eV.", "For light polarised along c, the ε₂ of the transitions between bands is already over 1 at 0.3 eV, the lowest energy that is looked at, so no onset is given. A clear window, in which it stays under 1 just above the plasmon, is looked for only where the plasmon lies under 5 eV.", "At 633 nm, by axis, ε is 3.1 + 15i along a, −4.3 + 26i along b and 1.8 + 19i along c. Depending on the polarisation, it reflects 45% along a, 61% along b and 51% along c, a contrast of 16 points.", "The absorption of a small sphere of it in water has no strong, clear peak between 0.5 and 5 eV, but rises to 70 μm² per μm³ by 5 eV. The sphere's plasmon needs ε₁ near −3.5 and a small ε₂.", "From 0.72 eV to 0.87 eV the crystal is hyperbolic: ε₁ is negative for one polarisation and positive for another, and in both larger in size than ε₂. The loss matters least at 0.75 eV, where ε is −57 + 54i along a, 26 + 24i along b and −57 + 52i along c. Its lower end is set by the negative ε₁, and just beyond it ε is −62 + 62i along c. Its upper end is set by the positive ε₁, and just beyond it ε is 26 + 26i along b.", "The remaining notes are on the crystal's structure and ground state.", "The crystal's relaxation began in space group C2/c with 10 atoms in the primitive cell, and ended within 0.03 Å of the higher symmetry of space group Cmcm."]}, "run_times": {"this_property": ["r²SCAN single point with independent-particle optics (10 atoms, 400 k-points, 86 empty bands, k·p interpolation between the k-points): 33 min on 16 vCPUs (AMD EPYC)."]}}